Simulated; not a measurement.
{"formula": "CuZnGaSe3", "space_group": "Cm", "property": "point defect", "of": {"defect": "Al on Zn's site"}, "method": {"name": "DD-RSH-CAM supercell at one k-point, with the atoms held where r²SCAN left them after a search in PBEsol, and corrected for its size", "program": "VASP 6.6.1, with our DFT code for the band gap and the permittivities, and pydefect 0.10.1 for the correction", "known_error": "Seventeen donors' levels were 0.19 eV from measured ones on average, but the six deeper than 0.1 eV were 0.4 off and the worst 1.7."}, "notes": ["Those differ slightly, which adds to the error of any difference between the runs, and can by itself fail a check.", "Charges from +1 to −1 were calculated, in a supercell of 48 atoms whose images lie 9.7 Å apart. There, at one mean-value k-point, away from Γ, VASP relaxed 13 defect structures with PBEsol, and then, with r²SCAN, the best at each charge that the defect held. A relaxation stops, often at its first step in the second functional, once it is predicted to gain under 4 meV more in the first or 8 meV in the second, and that gain is counted. One that runs out of steps may have up to 50 meV left. The size correction (after Kumagai and Oba) uses a static permittivity of 10.3 to 10.9 by axis, from our DFT code's perturbation theory with r²SCAN. That functional gives this crystal a direct gap of only 0.43 eV, so the permittivity is a rough one, from a coarse k-mesh that avoids the points of high symmetry.", "Only the nearest neighbours are listed, so longer bonds may be left out.", "A shallow level's depth isn't the hybrid's own, since the model takes its mass and permittivity from the study in r²SCAN.", "The remaining notes are on the crystal's structure and ground state.", "r²SCAN puts Cu's and Ag's filled d levels too high, so such a compound's gap is typically 0.6 to 1.1 eV too narrow, and can close."], "caution": "Some of these results are doubtful; see the notes after them.", "structure": {"cell": {"a": 13.153, "b": 3.971, "c": 5.63, "beta": 115.33}, "sites": [["Cu", "2a", 0, 0, 0], ["Zn", "2a", 0.3358, 0, 0.3422], ["Ga", "2a", 0.6635, 0, 0.6838], ["Se", "2a", 0.1636, 0, 0.4212], ["Se", "2a", 0.4996, 0, 0.763], ["Se", "2a", 0.8347, 0, 0.0857]], "relaxed_in": "r²SCAN", "starting_structure": "a calculated one from the Materials Project"}, "values": {"host_band_gap_eV": 1.73, "stable_charges": [1, 0], "transition_levels": [{"charges": "+1/0", "above_valence_band_eV": 1.71, "below_conduction_band_eV": 0.01, "kind": "shallow donor"}]}, "ground_state": {"method": "r²SCAN", "program": "our DFT code", "energy_above_hull_meV_per_atom": 15, "magnetic_order": "none"}, "notes_on_the_results": {"notes": ["VASP then ran DD-RSH-CAM on four of the defect's structures and on the perfect cell, with the atoms held. Those are the states that were stable in r²SCAN or might become so, and the hybrid hasn't tested any other charge. The valence-band top is the perfect cell's highest level, moved by r²SCAN's step from its k-point to the true top, and the gap of 1.7 eV is DD-RSH-CAM's by our DFT code. DD-RSH-CAM's share of exact exchange falls from 100% at short range to 12% at long range, which is the inverse of the crystal's electronic permittivity, and is half way between at 0.4 Å. In our tests DD-RSH-CAM gives Cu₂O its measured gap, but makes those of CuCl, CuBr and CuI 0.5 to 0.8 eV too wide.", "As the Fermi level rises through the gap, the defect's charge goes from +1 to 0. (+1/0) is shallow: no deeper state of its electron was found, and a hydrogen-like model with a calculated band mass of 0.12 free-electron masses binds it by roughly 0.014 eV. No negative state was found to be stable in the gap.", "Counting from the valence-band top, the study from r²SCAN's energies, in HSE06's gap of 1.2 eV, has (+1/0) shallow, about 0.014 eV from the conduction-band bottom by a hydrogen-like model.", "At a charge of +1, it has 4 Se at 2.39 to 2.44 Å, where Zn had 4 Se at 2.43 to 2.49 Å.", "These further numbers aren't settled. Another state at a charge of 0 isn't counted, since some of the charge is in a band. If it is counted, then by DD-RSH-CAM's own states, at +1, 0 and −1, (+1/0) lies 0.87 eV inside the conduction band. The energy of so spread an electron depends on the cell. At its one k-point, the perfect crystal's lowest empty level lies 1.26 eV above the conduction-band bottom, and the electron gains up to 0.21 eV by exchange with itself."]}, "run_times": {"this_property": ["Our DFT code, r²SCAN DFPT permittivity and Born charges with their ground state (6 atoms, 320 k-points, further k-points of its own for the field's response): 58 s on 16 vCPUs (AMD EPYC).", "Our DFT code, RPA@r²SCAN dielectric matrix at one q-point with its ground state (6 atoms, 6 k-points, 1,193 empty bands, 150 eV screening cutoff): 32 s on 16 vCPUs (AMD EPYC).", "Our DFT code, DD-RSH-CAM single point (6 atoms, 135 k-points): 93 s on 16 vCPUs (AMD EPYC).", "Our DFT code, DD-RSH-CAM's screened stand-in single point with band energies (6 atoms, 135 k-points, bands at 3 k-points): 2.2 min on 16 vCPUs (AMD EPYC).", "Our DFT code, r²SCAN single point (6 atoms, 64 k-points): 9 s on 4 vCPUs (AMD EPYC).", "Our DFT code, HSE06 single point with band energies (6 atoms, 135 k-points, bands at 3 k-points): 2.0 min on 16 vCPUs (AMD EPYC).", "Our DFT code, r²SCAN single point with band energies (6 atoms, 135 k-points, bands at 4 k-points): 13 s on 4 vCPUs (AMD EPYC).", "Our DFT code, r²SCAN DFPT permittivity and Born charges with their ground state (6 atoms, 72 k-points): 1.7 min on 16 vCPUs (AMD EPYC).", "Our DFT code, r²SCAN DFPT Γ-point phonons with their ground state (6 atoms, 72 k-points): 6.8 min on 16 vCPUs (AMD EPYC).", "pydefect, finite-size charge corrections, 17 runs: 2 to 4 s each on 4 vCPUs, summing to 40 s.", "Its runs, timed or not, include those on the perfect crystal, and the semilocal search for the defect's structures."]}}